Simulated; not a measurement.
{"formula": "Fe5O7F3", "space_group": "Pmn2_1", "property": "Bader charges", "method": {"name": "r²SCAN+U (U = 2.5 eV on Fe), with Bader's analysis of the density", "program": "our DFT code", "known_error": "In our tests on over 100 crystals, our DFT code's and VASP's mean charges of an element differed by 0.01 e in the median, and by about 0.3 e at most, in perchlorates, where our DFT code's match a calculation with all the electrons."}, "notes": ["Sites are numbered by element in the order of the structure's list, and are given only where an element's atoms differ by 0.05 e or more.", "A range is over the atoms of one site, which the magnetic order or its distortion makes unlike.", "A Bader charge is not an oxidation state: in a salt it's usually smaller, and in an alloy it also counts how the atoms share the space.", "Our own script averages the atoms' charges, and gives any maximum of the density on a bond between two like atoms of a non-metal or metalloid to those atoms.", "The remaining notes are on the crystal's structure and ground state.", "In our tests on oxides, the gap in r²SCAN with a U missed measured ones by 0.5 eV on average, and was about as often too wide as too narrow.", "r²SCAN+U can choose the wrong magnetic order, or give one to a crystal that really has none."], "caution": "The crystal's structure or ground state is in some doubt; see the notes after the results.", "structure": {"cell": {"a": 14.863, "b": 4.623, "c": 4.625}, "sites": [["Fe", "2a", 0, 0.2195, 0], ["Fe", "4b", 0.1007, 0.7525, 0.4654], ["Fe", "4b", 0.1933, 0.2119, 0.9978], ["O", "2a", 0, 0.9212, 0.2936], ["O", "4b", 0.0954, 0.0429, 0.7945], ["O", "4b", 0.0977, 0.4225, 0.1805], ["O", "4b", 0.204, 0.9337, 0.3042], ["F", "2a", 0, 0.539, 0.6844], ["F", "4b", 0.2012, 0.5483, 0.6946]], "relaxed_in": "r²SCAN+U (U = 2.5 eV on Fe)", "starting_structure": "a calculated one from the Materials Project"}, "values": {"mean_charges_e": {"Fe": 2.0, "O": -1.09, "F": -0.78}, "charges_of_unlike_sites_e": {"O1": -1.12, "O2": -1.07, "O3": {"from": -1.09, "to": -1.03}, "O4": -1.13}, "mean_basin_volumes_Å3": {"Fe": 7.4, "O": 12.4, "F": 11.8}}, "ground_state": {"method": "r²SCAN+U", "program": "our DFT code", "energy_above_hull_meV_per_atom": 101, "magnetic_order": "antiferromagnetic"}, "notes_on_the_results": {"notes": ["The remaining notes are on the crystal's structure and ground state.", "In its magnetic order, a distortion strains the crystal by up to 0.6% and shifts atoms by up to 0.05 Å, which is averaged out in the structure that is given."]}, "run_times": {"this_property": ["Our DFT code, r²SCAN+U single point with Bader charges (30 atoms, 112 k-points, spin-polarised): 5.1 min on 16 vCPUs (Intel Xeon)."]}}